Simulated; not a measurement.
{"formula": "Ba3SrIrO6", "space_group": "R-3c", "property": "surface energy and band edges", "of": {"face": "(1 0 -1 1)", "terminations": ["O, with BaSr at 0.19 Å beneath it as cut", "Ba, with O at 0.25 Å beneath it as cut"]}, "method": {"name": "r²SCAN on a slab, with HSE06 for the band edges that are marked so", "program": "dft", "known_error": "Magnets with a gap are untested, and on ten faces of other crystals ionisation energies were on average 0.8 eV too low in r²SCAN and 0.4 eV off in HSE06, and up to 1.7 and 1.1 too low."}, "notes": ["The slab was started in the crystal's magnetic order, and no other was tried at the face.", "The moments are sizes, for each element's outermost atoms, however deep those lie. Each is within a sphere whose radius is about 0.4 of its atom's shortest bond, so a change in that bond at the face changes the value by that alone.", "The cut breaks 19.5 Ba–O (2.73 to 2.91 Å), 3.9 Sr–O (2.48 Å) and 2.0 Ir–O (2.11 Å) bonds per nm², for the two new faces together.", "The slab's two sides differ, so its energy and stress are their means, and any pair of numbers is in the order of the terminations.", "The slab's atoms weren't shaken in DFT, so any distortion that orders the orbitals at the face may have been missed. In our tests with a U on six faces whose ions have a choice of orbitals, shaking lowered two surface energies, by 12 and 23%.", "The slab is bare and stoichiometric. A learned potential (PET-OMat) chose its cut and starting positions, from which r²SCAN relaxed it, with its middle held. A reconstruction may have been missed.", "The values leave out spin–orbit coupling.", "The remaining notes are on the crystal's structure and ground state.", "The magnetic orders were compared without spin–orbit coupling, which is strong on Ir, and can change which is lowest.", "r²SCAN can choose the wrong magnetic order, or give one to a crystal that really has none."], "caution": "The crystal's structure or ground state is in some doubt; see the notes after the results.", "values": {"mean_surface_energy_J_per_m2": 1.02, "ionisation_energy_eV": [1.96, 2.91], "electron_affinity_eV": [1.79, 2.74], "ionisation_energy_hse06_eV": [2.65, 3.64], "electron_affinity_hse06_eV": [1.27, 2.27], "mean_tensile_surface_stress_averaged_over_directions_N_per_m": 0.5, "outer_atoms_move_out_from_slab_middle_A": [{"O": -0.15}, {"Ba": -0.22}], "moment_within_spheres_of_topmost_atoms_μB": [{"Ir": 0.46}, {"Ir": 0.42}], "their_moment_within_spheres_in_the_crystal_μB": [{"Ir": 0.47}, {"Ir": 0.47}]}, "structure": {"cell": {"a": 10.271, "c": 12.127}, "sites": [["Ba", "18e", 0.3638, 0, 0.25], ["Sr", "6a", 0, 0, 0.25], ["Ir", "6b", 0, 0, 0], ["O", "36f", 0.0198, 0.1721, 0.4]], "relaxed_in": "r²SCAN", "starting_structure": "a guess, made by putting other elements into another crystal's structure, and relaxing or resizing it with learned potentials", "slab": {"atoms": 66, "thickness_A": 21.7, "surface_cell": {"a": 7.15, "b": 7.15, "gamma": 91.2}}}, "ground_state": {"method": "r²SCAN", "program": "dft", "energy_above_hull_meV_per_atom": 0, "magnetic_order": "ferromagnetic", "kind_of_order_is_decided_in_this_method": false}, "notes_on_the_results": {"notes": ["Another cut of this face gives 1.13 J/m², as the mean of its two sides.", "The remaining notes are on the crystal's structure and ground state.", "The magnetic order is undecided, since the lowest states are too close to rank with confidence.", "A distortion to a lower symmetry strains the crystal by up to 0.7% and shifts atoms by up to 0.04 Å, which is averaged out in the structure that is given.", "Without a U, the gap in r²SCAN of a compound with moments on an open d shell can be several times too narrow."]}, "run_times": {"this_property": ["The learned potential PET-OMat, first guess at the structure, which DFT may not use (22 atoms): 8 s on 4 vCPUs (AMD EPYC).", "The learned potential PET-OMat, screening and relaxations of candidate slabs, 4 runs: from 83 s (at most 96 atoms, 1 face) to 4.5 min (at most 96 atoms, 10 faces) on 16 vCPUs (AMD EPYC), summing to 9.8 min.", "r²SCAN relaxation in a fixed cell, 11 runs (spin-polarised, cell with vacuum): from 2.6 min (44 atoms, 12 k-points, 7 steps) to 36 min (132 atoms, 8 k-points, 9 steps) on 16 vCPUs (Intel Xeon), summing to 2.6 h.", "r²SCAN single point, 24 runs (spin-polarised): from 32 s (22 atoms, 81 k-points) to 20 min (132 atoms, 8 k-points, cell with vacuum) on 16 vCPUs, summing to 2.1 h.", "r²SCAN single point, 4 runs (spin-polarised, cell with vacuum): from 16 min (110 atoms, 36 k-points) to 50 min (132 atoms, 32 k-points) on 32 vCPUs (Intel Xeon), summing to 1.9 h.", "r²SCAN single point with band energies, 5 runs (spin-polarised): from 23 s (22 atoms, 48 k-points, bands at 1 k-point) to 31 min (132 atoms, 8 k-points, bands at 17 k-points, cell with vacuum) on 16 vCPUs (Intel Xeon), summing to 65 min.", "r²SCAN single point with band energies (22 atoms, 16 k-points, bands at 1 k-point, spin-polarised): 19 s on 4 vCPUs (Intel Xeon).", "r²SCAN single point with band energies (110 atoms, 36 k-points, bands at 14 k-points, spin-polarised, cell with vacuum): 28 min on 32 vCPUs (Intel Xeon).", "HSE06 single point with band energies (22 atoms, 16 k-points, bands at 2 k-points, spin-polarised): 92 s on 16 vCPUs (AMD EPYC).", "HSE06 single point, 4 runs (spin-polarised, cell with vacuum): from 9.3 min (44 atoms, 6 k-points) to 17 min (44 atoms, 9 k-points) on 16 vCPUs (Intel Xeon), summing to 53 min.", "HSE06 single point (88 atoms, 6 k-points, spin-polarised, cell with vacuum): 17 min on 32 vCPUs (Intel Xeon).", "Together these used 192 vCPU-hours.", "These runs were for 5 cuts of its faces together."]}}